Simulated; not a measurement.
{"formula": "Ag2CdSnS4", "space_group": "I-42m", "property": "point defect", "of": {"defect": "Cd on Sn's site"}, "method": {"name": "HSE06 supercell at one k-point, with the atoms held where r²SCAN+rVV10 left them after a search in PBEsol, and corrected for its size", "program": "VASP 6.6.1, with our DFT code for the band gap and the permittivities, and pydefect 0.10.1 for the correction", "known_error": "This sort of defect wasn't checked systematically, but donors' levels deeper than 0.1 eV were 0.3 eV from measured ones on average, and anion vacancies' 0.5 eV."}, "notes": ["Charges from +2 to −2 were calculated, in a supercell of 48 atoms whose images lie 10.8 Å apart. There, at one mean-value k-point, away from Γ, VASP relaxed 15 defect structures with PBEsol, and then, with r²SCAN+rVV10, the best at each charge that the defect held. A relaxation stops, often at its first step in the second functional, once it is predicted to gain under 4 meV more in the first or 8 meV in the second, and that gain is counted. One that runs out of steps may have up to 50 meV left. The size correction (after Kumagai and Oba) uses a static permittivity of 9.0 to 10.2 by axis.", "Each charge's spin was chosen in PBEsol, at a k-point that splits degenerate levels, so a higher one may be the true one. Only the nearest neighbours are listed, so longer bonds may be left out.", "The remaining notes are on the crystal's structure and ground state.", "r²SCAN+rVV10 puts Cu's and Ag's filled d levels too high, so such a compound's gap is typically 0.6 to 1.1 eV too narrow, and can close."], "caution": "Some of these results are doubtful; see the notes after them.", "structure": {"cell": {"a": 5.705, "c": 11.887}, "sites": [["Ag", "4d", 0, 0.5, 0.25], ["Cd", "2a", 0, 0, 0], ["Sn", "2b", 0, 0, 0.5], ["S", "8i", 0.24, 0.24, 0.3784]], "relaxed_in": "r²SCAN+rVV10", "starting_structure": "a calculated one from the Alexandria database"}, "values": {"host_band_gap_eV": 1.31, "stable_charges": [0, -1, -2], "further_charges_may_be_stable": true, "transition_levels": [{"charges": "0/-1", "above_valence_band_eV": null, "below_conduction_band_eV": null}, {"charges": "-1/-2", "above_valence_band_eV": null, "below_conduction_band_eV": null}]}, "ground_state": {"method": "r²SCAN+rVV10", "program": "our DFT code", "energy_above_hull_meV_per_atom": 13, "magnetic_order": "none"}, "notes_on_the_results": {"notes": ["VASP then ran HSE06 on four of the defect's structures and on the perfect cell, with the atoms held. Those are the states that were stable in r²SCAN or might become so, and the hybrid hasn't tested any other charge. The valence-band top is the perfect cell's highest level, moved by r²SCAN's step from its k-point to the true top, and the gap of 1.3 eV is HSE06's by our DFT code. These values leave out spin–orbit coupling, which narrows the ground state's gap by 0.03 eV.", "A carrier is widely spread in the hybrid. In so small a cell its exchange with itself and the size correction then make its level too deep, so that isn't settled. In our tests such acceptors came out 0.15 to 0.35 eV deeper than measured.", "A charge of +1 isn't counted, since its last carriers may belong to the host, and stay near the defect only in so small a cell. But it may be a real state of the defect.", "As the Fermi level rises through the gap, the defect's charge seems to go from +1 to 0, then −1, then −2. (+1/0) isn't settled, and came out 0.05 eV above the valence-band top and 1.26 eV below the conduction-band bottom. (0/−1) isn't settled, and came out 0.28 eV above the valence-band top and 1.03 eV below the conduction-band bottom. (−1/−2) isn't settled, and came out 0.73 eV above the valence-band top and 0.58 eV below the conduction-band bottom.", "Counting from the valence-band top, the study from r²SCAN+rVV10's energies, in the same gap, has (0/−1) at 0.53 eV; (−1/−2) at 0.57 eV.", "At a charge of −2, it has 4 S at 2.52 Å, where Sn had 4 S at 2.42 Å. At a charge of −1, with one unpaired electron, it has 4 S at 2.52 Å, where Sn had 4 S at 2.42 Å. At a charge of 0, with two unpaired electrons and 44% of the atoms' spin on two S and four Ag, it has 4 S at 2.53 Å, where Sn had 4 S at 2.42 Å. At a charge of +1, with one unpaired electron and 41% of the atoms' spin on two S, it has 4 S at 2.40 to 2.74 Å, where Sn had 4 S at 2.42 Å, and lies 0.9 Å off the site, and 2 S atoms have moved 0.9 Å off their sites.", "At a charge of 0 and −1 a carrier has a wide orbital, which in so small a cell gains up to 0.11 eV too much by exchange with itself, so it may be bound that much less.", "The remaining notes are on the crystal's structure and ground state.", "Another structure of this formula, one from OQMD in space group Pc, lies 7 meV per atom below the crystal."]}, "run_times": {"this_property": ["Our DFT code, r²SCAN single point, 2 runs (8 atoms): 8 s (75 k-points) and 12 s (200 k-points) on 4 vCPUs (AMD EPYC).", "Our DFT code, r²SCAN single point with band energies, 3 runs (8 atoms): from 11 s (5×5×5 k-mesh, bands at 4 k-points) to 25 s (147 k-points, bands at 70 k-points) on 4 vCPUs (AMD EPYC), summing to 48 s.", "Our DFT code, HSE06 single point with band energies (8 atoms, 75 k-points, bands at 1 k-point): 40 s on 16 vCPUs (AMD EPYC).", "Our DFT code, r²SCAN DFPT Γ-point phonons, permittivity and Born charges with their ground state (8 atoms, 200 k-points, 600-point k-mesh for the density and further k-points of its own for the field's response): 59 s on 16 vCPUs (AMD EPYC).", "pydefect, finite-size charge corrections, 18 runs: 2 to 4 s each on 4 vCPUs (AMD EPYC), summing to 55 s.", "Its runs, timed or not, include those on the perfect crystal, and the semilocal search for the defect's structures."]}}